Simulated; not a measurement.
{"formula": "V4Re", "space_group": "R-3m", "property": "optical response and colour of a metal", "method": {"name": "r²SCAN", "program": "dft", "known_error": "In our tests on 21 metals, its reflectance near 633 nm missed the measured one by 4 percentage points in the median, but by 19 to 28 in copper, TiN and AuAl₂, and in an earlier test by 38 in VN."}, "notes": ["The spectrum is that of independent particles, without local fields or spin–orbit coupling. The free electrons' damping isn't calculated, but taken as 0.1 eV. The transitions between bands are smeared by 0.1 eV, and their lifetimes, which would smooth peaks and dips, are left out.", "A reflectance is a flat surface's at normal incidence, and the colour is that of its mirror reflection in daylight. They and ε are means over polarisations. The film is free-standing and has that mean ε, and the sunlight is AM1.5G. The sphere is far smaller than the wavelength, and a value for a range is a mean over photon energy. The dip is the lowest clear local minimum from 390 to 750 nm, and its place is only rough.", "The lowest plasmon is taken as the first energy at which ε₁ rises through zero with an ε₂ under 2, or under 5 if that zero is sharp. The strongest peak of energy loss can lie far higher. Over 8 eV ε₁ often grazes zero, so the plasmon can be many eV wide, and another zero could have counted. Its energy hasn't been tested against measurement."], "structure": {"cell": {"a": 4.206, "c": 13.153}, "sites": [["V", "6c", 0, 0, 0.1965], ["V", "6c", 0, 0, 0.3995], ["Re", "3a", 0, 0, 0]], "relaxed_in": "r²SCAN", "starting_structure": "a calculated one from the Alexandria database"}, "values": {"unscreened_plasma_energy_of_free_electrons_eV": 5.62, "least_unscreened_plasma_energy_over_polarisations_eV": 5.32, "polarisation_of_plasmon_and_onset": "none, as they are those of the mean ε", "lowest_plasmon_eV": 10.76, "interband_onset_eV": null, "reflectance_percent": {"450 nm": 54, "550 nm": 55, "633 nm": 57, "650 nm": 57}, "permittivity_at_633_nm": {"ε1": 1.6, "ε2": 26}, "dip_in_reflectance": {"wavelength_nm": 420, "reflectance_percent": 53}, "interband_ε2": {"0.5 eV": 103, "0.75 eV": 55, "1 eV": 33, "1.25 eV": 29, "1.5 eV": 29, "2 eV": 25, "3 eV": 23, "5 eV": 13}, "colour_CIELAB": {"L*": 79, "a*": 0, "b*": 1, "C*": 1}, "sunlight_absorbed_by_an_opaque_piece_percent": 37, "daylight_through_a_10_nm_film_percent": 17, "width_of_hyperbolic_range_eV": 0.0, "absorption_of_a_small_sphere_in_water_um2_per_um3": {"400 to 700 nm": 10, "700 to 1350 nm": 4.5}, "mean_interband_ε2_from_800_to_2500_nm": 44}, "ground_state": {"method": "r²SCAN", "program": "dft", "energy_above_hull_meV_per_atom": 0, "magnetic_order": "none"}, "notes_on_the_results": {"notes": ["The free electrons' plasma energy is 5.62 eV (5.8 across c and 5.3 along c). The mean ε₁ first rises through zero at 1.79 eV, but with an ε₂ of 27 that is too damped to count as a plasmon. The lowest zero that is sharp, or has little loss, is the plasmon at 10.76 eV.", "Up to 8 eV, the mean ε₂ of the transitions between bands has local peaks of 28 at 3.7 eV and 5.2 at 7.7 eV. It is already over 1 at 0.3 eV, the lowest energy that is looked at, so no onset is given. A clear window, in which it stays under 1 just above the plasmon, is looked for only where the plasmon lies under 5 eV.", "The absorption of a small sphere of it in water has no strong, clear peak between 0.5 and 5 eV, but rises to 30 μm² per μm³ by 5 eV. The sphere's plasmon needs ε₁ near −3.5 and a small ε₂.", "From 1.75 eV to 1.95 eV, ε₁ is negative for one polarisation and positive for another. But to count as hyperbolic it has to be larger in size than ε₂ in both, and no such range is 0.05 eV wide. Within that stretch it comes nearest at 1.83 eV, where ε is 1.3 + 26i across c and −1.3 + 27i along c."]}, "run_times": {"this_property": ["r²SCAN single point with independent-particle optics (5 atoms, 800 k-points, 82 bands, k·p interpolation between the k-points): 68 s on 4 vCPUs (Intel Xeon)."]}}